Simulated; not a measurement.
{"formula": "Ba6SnO2", "space_group": "C2/m", "property": "Bader charges", "method": {"name": "r²SCAN+rVV10, with Bader's analysis of the density", "program": "our DFT code", "known_error": "In our tests on over 100 crystals, our DFT code's and VASP's mean charges of an element differed by 0.01 e in the median, and by about 0.3 e at most, in perchlorates, where our DFT code's match a calculation with all the electrons."}, "notes": ["Sites are numbered by element in the order of the structure's list, and are given only where an element's atoms differ by 0.05 e or more.", "A Bader charge is not an oxidation state: in a salt it's usually smaller, and in an alloy it also counts how the atoms share the space.", "Our own script averages the atoms' charges, and gives any maximum of the density on a bond between two like atoms of a non-metal or metalloid to those atoms.", "The values leave out spin–orbit coupling."], "caution": "Some of these results are doubtful; see the notes after them.", "values": {"mean_charges_e": null}, "structure": {"cell": {"a": 15.13, "b": 5.637, "c": 10.974, "beta": 128.05}, "sites": [["Ba", "4i", 0.009, 0, 0.3221], ["Ba", "4i", 0.2871, 0, 0.1337], ["Ba", "4i", 0.3363, 0, 0.7799], ["Sn", "2a", 0, 0, 0], ["O", "4i", 0.1989, 0, 0.8437]], "relaxed_in": "r²SCAN+rVV10", "starting_structure": "a calculated one from the Alexandria database"}, "ground_state": {"method": "r²SCAN+rVV10", "program": "our DFT code", "energy_above_hull_meV_per_atom": 110, "magnetic_order": "ferromagnetic", "kind_of_order_is_decided_in_this_method": false}, "notes_on_the_results": {"notes": ["A run for this analysis departs from the ground state's: a moment differs by 1.77 μB. So one of the two isn't converged, or they are in different states. For that reason its figures, which follow, don't count as the crystal's values.", "Bader charges, in e, as each element's mean: Ba +0.87, Sn −2.26 and O −1.48.", "Where an element's atoms differ, their charges by site are: Ba1 +0.57, Ba2 +1.07 and Ba3 +0.97.", "The atoms' regions have mean volumes, in Å³, of: Ba 44.8, Sn 62.6 and O 18.4.", "The remaining notes are on the crystal's structure and ground state.", "The magnetic order is undecided, since no order with opposed spins was tried. DFT often gives a metal weak moments that the real one lacks, so this one's may not be real."]}, "run_times": {"this_property": ["Our DFT code, r²SCAN+rVV10 single point with Bader charges, 2 runs (9 atoms, 288 k-points, spin-polarised): 2.4 to 9.0 min each on 16 vCPUs (AMD EPYC)."]}}